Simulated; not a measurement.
{"formula": "OsSb2", "space_group": "Pnnm", "property": "the gap in a hybrid whose exact exchange follows the crystal's screening at every distance", "method": {"name": "a range-separated dielectric-dependent hybrid, starting from the crystal as relaxed in r²SCAN", "program": "dft", "run_in": "DD-RSH-CAM with spin–orbit coupling", "in_general": "DD-RSH-CAM (Chen et al., 2018, Phys. Rev. Materials 2, 073803) has full exact exchange at short range, and at long range a share 1/ε∞, by r²SCAN. Elements beyond Ni bring spin–orbit coupling, except beside some lanthanides. Zero-point motion is omitted. On 37 semiconductors without O or Cu, at measured cells, its mean error was 0.16 eV, and plain HSE06's 0.22. Many oxides' gaps are 0.5 to 1 eV too wide. The DFT code gives the permittivity, the screening and the levels. Our own scripts fit the range, and find the band edges, taking levels between the k-mesh's points from a like hybrid of shorter range.", "caveats": ["Where a band edge is made of d levels whose shell isn't full, DD-RSH-CAM's gap can be far too wide: by 1 to 3 eV in the monoxides from MnO to NiO (Liu et al., 2020, J. Phys.: Condens. Matter 32, 015502). In our tests it is 0.7 eV too wide in TiO₂, whose shell is empty, and in LiCoO₂, whose cobalt has no moment, it is 6.5 eV where HSE06 gives 4.2."]}, "notes": ["The DFT code calculated the crystal as relaxed in r²SCAN, with no atom moved, and made its orbitals self-consistent in the dielectric-dependent hybrid DD-RSH-CAM. Here its share of exact exchange falls from 100% at short range to 5.4% at long range, and the rest is PBE's. The share is half way down when two electrons are 0.35 Å apart.", "Where a band edge is made of d levels whose shell isn't full, DD-RSH-CAM's gap can be far too wide: by 1 to 3 eV in the monoxides from MnO to NiO (Liu et al., 2020, J. Phys.: Condens. Matter 32, 015502). In our tests it is 0.7 eV too wide in TiO₂, whose shell is empty, and in LiCoO₂, whose cobalt has no moment, it is 6.5 eV where HSE06 gives 4.2."], "values": {"band_gap_by_DD-RSH-CAM_in_eV": 0.75, "excess_of_the_least_direct_gap_over_the_band_gap_by_DD-RSH-CAM_in_eV": 0.5, "electronic_permittivity_by_r²SCAN": 18.43, "inverse_range_of_the_screening_in_Å⁻¹": 1.37}, "structure": {"cell": {"a": 5.967, "b": 6.723, "c": 3.243}, "sites": [["Os", "2a", 0, 0, 0], ["Sb", "4g", 0.1819, 0.3589, 0]], "relaxed_in": "r²SCAN", "starting_structure": "a measured one from the Crystallography Open Database"}, "notes_on_the_results": {"notes": ["The share at long range is the inverse of the electronic permittivity, which by perturbation theory in r²SCAN is 18.4, the mean of the principal values 15.4, 18.2 and 21.7.", "The inverse range, μ = 1.37 Å⁻¹, is fitted to the screening, as calculated at 548 wavevectors in the random-phase approximation on r²SCAN's bands.", "Band gap in DD-RSH-CAM, with spin–orbit coupling: 0.75 eV, indirect, from the zone-boundary point k = (0.5, 0.5, 0.5) to a point near k = (0, 0, 0.25). The least direct gap is 1.24 eV, at a point near k = (0, 0.23, 0.25). Without the coupling the band gap is 0.64 eV. Here k is in the reciprocal axes of the conventional cell."]}, "run_times": {"this_calculation": ["r²SCAN DFPT permittivity and Born charges with their ground state (6 atoms, 168 k-points, 784-point k-mesh for the density and further k-points of its own for the field's response): 30 s on 16 vCPUs (AMD EPYC).", "RPA@r²SCAN dielectric matrix at one q-point with its ground state (6 atoms, 4 k-points, 1,168 empty bands, 150 eV screening cutoff): 30 s on 16 vCPUs (Intel Xeon).", "DD-RSH-CAM single point (6 atoms, 108 k-points): 32 s on 16 vCPUs (AMD EPYC).", "DD-RSH-CAM's screened stand-in single point with band energies (6 atoms, 108 k-points, bands at 10 k-points): 94 s on 16 vCPUs (AMD EPYC).", "r²SCAN+SOC single point with band energies (6 atoms, 90 k-points, with a search for the band edges over many further k-points): 8 s on 16 vCPUs (AMD EPYC).", "DD-RSH-CAM+SOC single point (6 atoms, 108 k-points): 2.6 min on 16 vCPUs (AMD EPYC).", "DD-RSH-CAM's screened stand-in+SOC single point with band energies (6 atoms, 108 k-points, bands at 4 k-points): 6.6 min on 16 vCPUs (AMD EPYC).", "Together these used 3.3 vCPU-hours."]}}